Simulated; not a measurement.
{"film": "amorphous InGaZnO₄ of low density (5.53 g/cm³)", "defect": "an oxygen vacancy", "method": "Plane-wave PAW DFT in VASP 6.6.1, with the potentials In_d, Ga_d_GW, Zn, O and H, at 450 eV, in a periodic amorphous cell of about 72 metal atoms, made self-consistent at the one k-point (¼, ¼, ¼). Each run begins with a rough one in PBEsol, which in a charged cell gives a BRMIX warning, as it starts from neutral atoms. Every run is a single point at a structure that r²SCAN relaxed in our DFT code, in a cell that a learned potential had quenched. A defect's structure is a minimum from a search about one site. It needn't be the lowest there, nor its charge the stable one. The cell has one defect for about 100 O, and a uniform background cancels any charge. Its O are matched to the perfect film's by the least movement, which also names any vacant site, and a distance from the defect is from the nearest of that site and its H. r²SCAN and LAK are meta-GGAs, and HSE06 is a screened hybrid. A quadrupole coupling, as NMR sees it, is C_Q = eQV_zz/h, where V_zz is the largest principal value in size of the electric field gradient at the nucleus, with the atoms at rest and no spin. η is that tensor's asymmetry, from 0 to 1, and near 1 the sign of C_Q means little. Q is 2.85783 for ²H, −25.58 for ¹⁷O, 772 for ¹¹⁵In, 107 for ⁷¹Ga and 122 for ⁶⁷Zn, in mb (Pyykkö, Mol. Phys. 116, 1328, 2018), the last good to 8%. The cores are frozen, so their polarisation is left out. The atoms described are any H, any hydroxyl's O, the nearest metal to any H on metal and, where electrons are trapped, the nearby metal or pair of metals whose spheres gain most s electrons in r²SCAN. Beside an H, those must also match the metals that hold the electrons in our DFT code. If that leaves no O or no metal, the most changed one is added, which is that within 4 Å whose 1s level the defect moves most, up or down. In, Ga and Zn count as bonded to O within 2.65, 2.35 and 2.5 Å, and to H within 2.45, 2.2 and 2.25, and H to O within 1.3.", "film's_making": "The film is modelled by 8 cubic, periodic and stoichiometric cells of 168 atoms, with no surface and no hydrogen of their own. A learned potential cooled each from a melt, at 10 K/ps from 1,900 to 700 K, in a swollen box that it then released, which left it less dense, with wider voids. r²SCAN relaxed the cells to zero pressure, though a cube keeps a shear stress of about 1 GPa, and aged them: it put a vacancy (neutral, and +2) or a proton at each O, or a hydride beside each metal atom, relaxed, undid that and relaxed again, and kept any form that was over 0.04 eV lower with no O–O or metal–metal bond. A wider search can still find lower ones. A sputtered or ALD film isn't made so, and its structure may differ.", "known_errors": "Against PySCF's r²SCAN with all electrons in 11 small molecules, the gradients at In, Ga and Zn were on average 10 to 12% too small with the usual potentials, and 2 to 4% with semicore ones, which free the next s and p shells. With either they were about 4% too small at O, and 3% too large at H. In four cells of amorphous InGaZnO₄, semicore potentials raised In's by 10%, Ga's by 9% and Zn's by 4%. No value here is corrected for that. In five defects' cells with the usual potentials, a cutoff of 600 eV or four k-points moved an element's in r²SCAN by under 1% on average. No larger cell was tried, and no second code has repeated a film.", "lab_check": "Against seven measured couplings of Zn, Ga and O in crystalline oxides and hydroxides, r²SCAN's median miss was 20%, which misses our bar of 15%, LAK's 20% and HSE06's 18%. r²SCAN's were 20 to 26% too small at three Ga, 43% at the one Zn, and up to 17% too large at three O. With semicore potentials, which we tried afterwards, its median miss was 18%. We found none at In or H, or in a film.", "series": "Quadrupole couplings: oxygen vacancies in amorphous InGaZnO₄ of low density (5.53 g/cm³)", "cell": {"name": "cell 8, site 88", "atoms_with_no_defect": "In24 Ga24 Zn24 O96", "side_Å": 13.19, "film's_density_g/cm³": 5.53}, "charge": "0", "metals_about_the_vacant_site_in_the_perfect_film": "InGa2", "atoms_within_4_Å_of_the_defect_or_described_below,_by_their_numbers_in_this_cell,_xyz_in_Å": "the vacant site: 0.00 0.00 0.00; Ga 33: -1.35 0.56 0.48; In 9: 1.19 1.06 0.62; O 88: 2.22 -0.66 -0.82; Ga 38: 0.88 -1.73 -1.58; O 129: -0.34 -0.74 -2.52; O 79: -1.86 -0.74 1.79; O 140: -2.64 0.39 -0.79; O 77: 1.37 0.13 2.55; O 155: 1.75 2.16 -1.19; O 104: -1.43 2.23 1.50; O 154: 0.83 -3.08 -0.37; Zn 62: -2.25 -0.60 -2.37; In 10: -0.43 -0.70 3.27; O 86: -1.22 3.11 -1.36; In 17: 2.82 0.78 -2.35; O 105: 2.20 2.89 1.30; Ga 47: 0.47 3.31 -1.96", "about_this_form": ["In r²SCAN this form's highest filled level lies 0.3 to 0.7 eV under the conduction edge. "], "nuclei": [{"nucleus": "¹⁷O of atom 104", "is": "the most changed O within 4 Å", "neighbours_(and_how_many_O_each_metal_has)": "Ga at 1.82 Å (4 O), Zn at 1.95 Å (4 O), Ga at 1.96 Å (3 O)", "from_the_defect_Å": 3.04, "in_the_perfect_film": "Ga at 1.90 Å (4 O), Ga at 1.97 Å (4 O), Zn at 2.09 Å (4 O), In at 2.36 Å (5 O)", "moved_from_there_Å": 0.31, "in_the_perfect_film_in_r²SCAN": {"C_Q_MHz": -2.4, "η": 0.45}, "C_Q_MHz": {"r²SCAN": 4.76, "LAK": 4.48, "HSE06": 4.94}, "η": {"r²SCAN": 0.5, "LAK": 0.48, "HSE06": 0.52}}, {"nucleus": "¹¹⁵In of atom 9", "is": "a metal with a share of the trapped electrons", "neighbours": "O at 2.14, 2.20, 2.20 and 2.47 Å; nearest metal Ga at 2.60 Å", "from_the_defect_Å": 1.71, "in_the_perfect_film": "O at 2.06, 2.07, 2.10, 2.14 and 2.36 Å; nearest metal Ga at 3.03 Å", "moved_from_there_Å": 0.58, "s_electrons_gained_in_r²SCAN": 0.11, "in_the_perfect_film_in_r²SCAN": {"C_Q_MHz": 471, "η": 0.34}, "C_Q_MHz": {"r²SCAN": 371, "LAK": 370, "HSE06": 393}, "η": {"r²SCAN": 0.3, "LAK": 0.35, "HSE06": 0.33}}, {"nucleus": "⁷¹Ga of atom 33", "is": "a metal with a share of the trapped electrons", "neighbours": "O at 1.81, 1.91 and 1.96 Å; nearest metal In at 2.60 Å", "from_the_defect_Å": 1.54, "in_the_perfect_film": "O at 1.78, 1.82, 1.84 and 1.97 Å; nearest metal In at 3.03 Å", "moved_from_there_Å": 0.39, "s_electrons_gained_in_r²SCAN": 0.09, "in_the_perfect_film_in_r²SCAN": {"C_Q_MHz": -21.4, "η": 0.92}, "C_Q_MHz": {"r²SCAN": -25.2, "LAK": -26.3, "HSE06": -26.6}, "η": {"r²SCAN": 0.46, "LAK": 0.46, "HSE06": 0.44}}], "other_atoms_within_4_Å": {"columns": "the atom (and its neighbours), its distance from the defect in Å, C_Q in MHz in the perfect film in r²SCAN, the same here in r²SCAN, LAK and HSE06, and η here in r²SCAN", "rows": ["O 88 (In3Ga, was In2Ga) 2.46 4.36 -2.22 -2.18 -2.30 0.24", "Ga 38 (4 O) 2.50 -12.1 -22.5 -22.5 -23.6 0.73", "O 129 (InGaZn) 2.65 5.68 4.84 4.48 5.06 0.79", "O 79 (In2Ga) 2.69 5.39 5.04 4.57 5.30 0.37", "O 140 (GaZn2) 2.78 5.18 5.19 4.71 5.38 0.29", "O 77 (In2Zn2, was In2Zn) 2.89 -3.81 -2.74 -2.62 -2.95 0.47", "O 155 (In2Ga2) 3.02 2.23 -1.49 -1.44 -1.59 0.80", "O 154 (Ga2Zn) 3.21 5.34 6.03 5.63 6.24 0.20", "Zn 62 (4 O) 3.32 17.7 20.7 21.1 21.2 0.53", "In 10 (5 O) 3.38 307 303 297 322 0.62", "O 86 (GaZn2) 3.61 4.35 4.51 4.18 4.66 0.88", "In 17 (5 O) 3.75 204 -196 -193 -210 0.29", "O 105 (InGaZn) 3.86 4.99 5.10 4.63 5.37 0.51", "Ga 47 (4 O) 3.88 18.7 18.4 18.4 19.2 0.68"]}, "run_times": ["r²SCAN ground state, with core levels and field gradients, in VASP, 2 runs (167 to 168 atoms): 422 to 925 s each on 16 vCPUs (AMD EPYC).", "LAK ground state, with core levels and field gradients, in VASP (167 atoms): 709 s on 16 vCPUs (Intel Xeon).", "HSE06 ground state, with core levels and field gradients, in VASP (167 atoms): 2,568 s on 16 vCPUs (AMD EPYC)."]}